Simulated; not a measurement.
{"formula": "SbSeBr", "space_group": "Pnma", "property": "Bader charges", "method": {"name": "r²SCAN+rVV10, with Bader's analysis of the density", "program": "our DFT code", "known_error": "In our tests on over 100 crystals, our DFT code's and VASP's mean charges of an element differed by 0.01 e in the median, and by about 0.3 e at most, in perchlorates, where our DFT code's match a calculation with all the electrons."}, "notes": ["A Bader charge is not an oxidation state: in a salt it's usually smaller, and in an alloy it also counts how the atoms share the space.", "Our own script averages the atoms' charges, and gives any maximum of the density on a bond between two like atoms of a non-metal or metalloid to those atoms.", "The values leave out spin–orbit coupling.", "The remaining notes are on the crystal's structure and ground state.", "The gap in r²SCAN+rVV10 is typically 20 to 30% too narrow, by our tests."], "caution": "The crystal's structure or ground state is in some doubt; see the notes after the results.", "values": {"mean_charges_e": {"Sb": 1.15, "Se": -0.61, "Br": -0.54}, "mean_basin_volumes_Å3": {"Sb": 23.8, "Se": 30.8, "Br": 33.3}}, "structure": {"cell": {"a": 9.239, "b": 4.05, "c": 9.404}, "sites": [["Sb", "4c", 0.1615, 0.25, 0.0836], ["Se", "4c", 0.0293, 0.25, 0.8351], ["Br", "4c", 0.1591, 0.25, 0.439]], "relaxed_in": "r²SCAN+rVV10", "starting_structure": "a calculated one from the Open Quantum Materials Database"}, "ground_state": {"method": "r²SCAN+rVV10", "program": "our DFT code", "energy_above_hull_meV_per_atom": 10, "magnetic_order": "none"}, "notes_on_the_results": {"notes": ["The remaining notes are on the crystal's structure and ground state.", "The crystal lies 10 meV per atom above another structure of this formula, one from the Materials Project in space group Pnma too but with its atoms arranged differently."]}, "run_times": {"this_property": ["Our DFT code, r²SCAN+rVV10 single point with Bader charges (12 atoms, 108 k-points): 36 s on 4 vCPUs (Intel Xeon)."]}}